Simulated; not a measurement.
{"formula": "TlPuBr5", "space_group": "C2/c", "property": "magnetic ground state among collinear orders", "method": {"name": "r²SCAN+rVV10", "program": "dft", "known_error": "On compounds of Ce, Yb and the actinides in our tests, it told rightly whether a magnet has a net moment or is an antiferromagnet in 29 of 41, and gave moments to 30 of 43 that have no magnetic order."}, "notes": ["The moments are spins alone, and a site's is that within a sphere whose radius is about 0.4 of its atom's shortest bond.", "A label such as Br1 counts that element's sites, in the structure's order.", "The values with spin–orbit coupling rest on a further run, with no atom moved and the spins started along c. All the others leave it out. A small change in an actinide's spin doesn't show that the coupling matters little.", "A partly filled 5f shell has several states in r²SCAN, and a calculation can end in one that is up to 0.1 eV per atom above the lowest, with another gap and another ranking of the magnetic orders.", "The moments on plutonium are the spins alone, without the orbital moment, which opposes the spin and is usually as large or larger. The real moments on plutonium, and their order, may be quite different, or they may vanish. With five 5f electrons plutonium's real moment is about 1 μB at most, and with six it is zero, so a larger spin here doesn't mean a larger real moment.", "r²SCAN puts the filled 5f levels of plutonium too high and the empty ones too low, so the real gap may be much wider than r²SCAN's, as it was by 1.5 to 2 eV in our tests of three dioxides."], "caution": "Some of these results are doubtful; see the notes after them.", "values": {"magnetic_order": "ferromagnetic", "kind_of_order_is_decided_in_this_method": true, "net_moment_μB_per_formula_unit": 4.0, "magnetisation_T": 0.2, "site_moments_μB": {"Pu": 4.03, "Br1": -0.03, "Br2": -0.05, "Br3": -0.06}, "with_spin_orbit": {"sizes_of_spin_moments_μB": {"Pu": 3.81}, "net_spin_moment_μB_per_formula_unit": 3.86}, "without_it_on_the_same_k_points": {"sizes_of_spin_moments_μB": {"Pu": 4.03}, "net_spin_moment_μB_per_formula_unit": 4.0}, "list_of_orders": [{"order": "parallel spins", "energy_meV_per_magnetic_atom": 0}, {"order": "spins opposed in none of the Pu–Pu pairs at 5.73 Å and half at 7.16 Å", "energy_meV_per_magnetic_atom": 1.5}, {"order": "spins opposed in none of the Pu–Pu pairs at 5.73 Å and all at 7.16 Å", "energy_meV_per_magnetic_atom": 1.5}, {"order": "spins opposed in half of the Pu–Pu pairs at 5.73 Å and none at 7.16 Å", "energy_meV_per_magnetic_atom": 3.5}, {"order": "spins opposed in all of the Pu–Pu pairs at 5.73 Å and all at 7.16 Å", "energy_meV_per_magnetic_atom": 6.0}]}, "structure": {"cell": {"a": 12.192, "b": 7.502, "c": 11.461, "beta": 114.38}, "sites": [["Tl", "4e", 0, 0.4962, 0.25], ["Pu", "4a", 0, 0, 0], ["Br", "4e", 0, 0.039, 0.25], ["Br", "8f", 0.1179, 0.3168, 1.0332], ["Br", "8f", 0.2059, 0.1819, 0.6241]], "relaxed_in": "r²SCAN+rVV10", "starting_structure": "a calculated one from the Alexandria database"}, "ground_state": {"method": "r²SCAN+rVV10", "program": "dft", "energy_above_hull_meV_per_atom": 63}, "notes_on_the_results": {"notes": ["By their coarse meshes of k-points, the list's energies can be several meV off.", "The crystal's relaxation moved far from the starting structure.", "The pairs that Br bridges at over 140° are Pu–Br–Pu at 5.73 Å (168°).", "This is the lowest state found from 13 collinear starts. The list's distances and energies, per Pu, are from rougher runs with fewer k-points, on the structure relaxed from parallel spins. With the full k-points, and relaxed only where that promised a gain, the best other state lies 1.7 meV per Pu higher. The list leaves out further states, from +3.6 up."]}}